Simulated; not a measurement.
{"step": "Hf(CH3O)(MeCp)2(CH3)(NH2)* → Hf(CH3O)(MeCp)2(NH2)* + CH3*", "abbreviations": {"MeCp": "methylcyclopentadienyl, C6H7"}, "face": "HfN(100)", "about": "Part of a network of reactions for the thermal atomic layer deposition of HfN on itself. The slab was cut from the crystal at rev-vdW-DF2's lattice (a = 4.529 Å), and is 6.9 Å thick, with its lowest 50% of atoms held and Hf and N outermost. In rev-vdW-DF2 it had the lowest surface energy of 6 endings with the film's own formula, of 6 low-index faces that aren't polar, each in its smallest cell. In rev-vdW-DF2's tests of this slab with Cl, CO and an adatom, a finer k-mesh than the energies' moved an energy of adsorption by up to 0.02 eV (1.1%), a wider cell (where the site was the same) by 0.01 eV (0.6%), and more held layers by 0.07 eV (3.0%), where the percentages are of those energies' mean size. Its low work function can bring the program's warning of density in the vacuum, but 7.5 Å more vacuum moved the energies of NH₃, NH₂ and Br by at most 0.001 eV (0.1% of their binding). Vibrations are taken on a rigid slab, so by the reduced mass the stretch of a bond to one of its N, other than H's, can be a quarter or more too low.", "method": "Plane-wave PAW DFT in our DFT code. rev-vdW-DF2 made the structures and vibrations, from starts that learned potentials proposed, and r²SCAN+rVV10, optB88-vdW and RPBE are single points on those structures. optB88-vdW is close kin to rev-vdW-DF2, so their agreement shows little, and RPBE has no dispersion, so it binds large fragments too weakly. A star marks what is adsorbed. Each fragment is alone in its cell on a clean face, where a film that grows is crowded and rough. Energies are electronic, with no zero-point energy unless they say so. The slab is Hf60N60, with its lowest 60 atoms held, in a cell of 1.54 nm² by 27.5 Å, with a dipole correction. Its k-mesh is 2×2 shifted for structures and 3×3 shifted for energies, which are extrapolated from a Gaussian smearing of 0.2 eV. Each energy had a search for lower electronic states. rev-vdW-DF2's also tested for a magnet, and the other methods have spin only where it found one. Wavenumbers are with the slab held still, so by the reduced mass the stretch of a bond to one of its atoms is too low, by up to about half where that atom is much the lighter. Reactants and products are each at their lowest found, and apart, from runs that aren't among those timed here. Atoms count as bonded within 1.22 times the sum of their covalent radii plus 0.1 Å, and hollows of different stacking aren't told apart.", "search": "The learned potential PET-MAD began 18 scans and 40 guesses with the bonds half made, and refined the lowest, which it also tried at 24 other places. Another learned potential climbed from 32 copies of the lowest tops. DFT tried 2 of the lowest paths, and a lower one may exist. Moves between sites and conformers are taken to be faster than the step. One calculator jumped between all these structures, which is the likely cause of any warning on its trajectory's energy.", "known_errors": ["Against 15 barriers of small molecules on Ru, Rh, Ir and NiAl, derived from measurements (three are those of functionals that match molecular beams, one of them RPBE), the mean absolute error was 0.41 eV (46% of the mean size) in rev-vdW-DF2, 0.50 (55%) in r²SCAN+rVV10, 0.35 (39%) in optB88-vdW and 0.16 (18%) in RPBE. On average rev-vdW-DF2 put the 7 from the gas 0.56 eV (77%) too low, the 5 splittings on the surface 0.29 eV (31%) too low and the 3 recombinations 0.28 eV (22%) too high. In rev-vdW-DF2, 29 differences between them of over 0.2 eV (0.87 on average) were 58% off, and 86% had the right sign. So rev-vdW-DF2 missed our pass mark (0.2 eV and 25%, with differences under 50% off and 85% right in sign). RPBE met it. Trends between faces are barely tested. No measured case had a halogen, a precursor or a large ligand, or was on Mo or a silicide.", "In all 26 whole reactions that were checked against tabulated enthalpies (of metal halides, carbonyls and RuO₄), all four methods put the way from the gaseous precursor to the film too far uphill, by a mean 1.6 to 1.9 eV a molecule (47% to 57% of the mean size). Their spread doesn't show this error, and how it's shared among the steps is unknown.", "A random 162 steps were searched again on PET-MAD alone, about three times as hard and from another seed. In rev-vdW-DF2 its top was over 0.1 eV lower (about 14% of a typical barrier) in 24, and that much higher in 11. Only 10 of the lower ones were converged saddles that lead to the products, and those were at most 0.5 eV lower.", "As a test of the program alone, VASP made r²SCAN+rVV10 single points on the same structures for 1099 steps of smaller fragments without spin. Its barriers differed from our DFT code's by a mean 0.004 eV (0.6% of their mean size), and by at most 0.03."], "outcome": "On the lowest proposed path DFT couldn't converge this step's saddle, so the barrier is only an estimate, which may be too high or too low. The top is no stationary point: DFT relaxed it with its reacting coordinates held where PET-MAD's path was highest, and with springs on any other bond within the adsorbate that was about to part. Its distances from the slab were held too, as a first relaxation slid away from that point or was otherwise unsound. ", "reaction_energy_eV": {"r²SCAN+rVV10": -1.26, "optB88-vdW": -1.15, "RPBE": -0.93, "signs": "agree"}, "in_rev-vdW-DF2": {"apart": {"Hf(CH3O)(MeCp)2(CH3)(NH2)*": "C to 1 Hf (×2); H to 1 Hf (×3); O to 1 Hf; N to 1 Hf", "Hf(CH3O)(MeCp)2(NH2)*": "Hf to 4 Hf and 1 N; C to 1 Hf (×2); O to 1 Hf; N to 1 Hf", "CH3*": "C to 1 Hf"}, "at_the_top": {"bonds_to_the_slab_Å": {"Hf1–Hf(s)": [3.77], "C2–Hf(s)": [2.3], "O36–Hf(s)": [2.23], "N37–Hf(s)": [2.23]}, "own_bonds_Å": {"Hf1–C10": 2.61, "C6–C10": 1.5, "Hf1–C11": 2.57, "C10–C11": 1.42, "Hf1–C13": 2.49, "C11–C13": 1.41, "Hf1–C15": 2.44, "C13–C15": 1.43, "Hf1–C17": 2.52, "C10–C17": 1.42, "C15–C17": 1.43, "C19–C23": 1.49, "Hf1–C24": 2.48, "C23–C24": 1.42, "Hf1–C26": 2.38, "C24–C26": 1.46, "C26–C28": 1.43, "C23–C30": 1.41, "C28–C30": 1.41, "Hf1–O36": 2.1, "C32–O36": 1.43, "Hf1–N37": 2.23}, "bader_charges_e": {"Hf1": 2.12, "C2": -0.45, "C6": 0.04, "C10": -0.11, "C11": -0.14, "C13": -0.17, "C15": -0.23, "C17": -0.17, "C19": 0.03, "C23": -0.03, "C24": -0.25, "C26": -0.27, "C28": -0.08, "C30": -0.08, "C32": 0.49, "O36": -1.2, "N37": -1.33}, "work_function_eV": {"clean": 2.87, "with_it": 2.74}, "d_band_centre_of_the_bonded_atoms_when_clean_eV": 1.44, "moment_of_the_cell_μB": 0.5, "largest_move_of_a_slab_atom_Å": 0.24, "wavenumbers_cm-1": "19i 33 38 46 51 55 75 78 80 89 94 111 124 135 149 159 164 194 214 245 247 257 266 280 281 293 309 321 332 342 358 409 424 437 457 494 517 583 586 598 612 622 625 698 702 715 748 791 803 818 823 831 841 843 873 925 936 956 964 991 1000 1012 1015 1027 1031 1050 1056 1073 1111 1129 1138 1205 1226 1228 1237 1323 1333 1349 1360 1363 1366 1370 1375 1397 1401 1401 1416 1423 1427 1437 1449 1453 1472 1475 1483 2810 2822 2877 2914 2917 2933 2934 2955 2980 3003 3007 3014 3016 3084 3088 3096 3111 3118 3126 3151 3287 3360"}}, "notes": ["Whatever has over nine atoms other than H is in a wider cell than the rest. Each energy is taken against its own cell's clean slab."], "run_times": ["a search for a fragment's poses with the learned potential PET-MAD (159 atoms): 2,444 s on 16 vCPUs (AMD EPYC).", "a search for a step's saddles with the learned potential PET-MAD (159 atoms): 3,803 s on 16 vCPUs (Intel Xeon).", "rev-vdW-DF2 search for a saddle and its ends in our DFT code, with the learned potential PET-MAD choosing the steps, 3 runs (159 atoms): 777 to 37,585 s each on 16 vCPUs (AMD EPYC).", "rev-vdW-DF2 relaxation of a slab in our DFT code (120 atoms): 125 s on 16 vCPUs (AMD EPYC).", "a run of our DFT code that needed more memory (120 atoms): 345 s on 16 vCPUs (AMD EPYC).", "rev-vdW-DF2 single point on a slab in our DFT code, with a search for lower electronic states, 2 runs (120 to 159 atoms): 591 to 1,102 s each on 32 vCPUs (AMD EPYC, Intel Xeon).", "r²SCAN+rVV10 single point on a slab in our DFT code, with a search for lower electronic states (120 atoms): 994 s on 16 vCPUs (Intel Xeon).", "optB88-vdW single point on a slab in our DFT code, with a search for lower electronic states (120 atoms): 323 s on 16 vCPUs (Intel Xeon).", "RPBE single point on a slab in our DFT code, with a search for lower electronic states (120 atoms): 226 s on 16 vCPUs (Intel Xeon).", "rev-vdW-DF2 single point on a slab in our DFT code, with a search for lower electronic states (120 atoms): 122 s on 16 vCPUs (AMD EPYC).", "searches for saddles and their ends with a learned potential, and not DFT (159 atoms): 46 s on one shared H100.", "rev-vdW-DF2 relaxation of a held top in our DFT code, with the learned potential PET-MAD choosing the steps, 2 runs (159 atoms): 619 to 1,470 s each on 16 vCPUs (Intel Xeon).", "r²SCAN+rVV10 single point on a slab in our DFT code, with a search for lower electronic states (159 atoms): 2,547 s on 32 vCPUs (Intel Xeon).", "optB88-vdW single point on a slab in our DFT code, with a search for lower electronic states (159 atoms): 583 s on 32 vCPUs (AMD EPYC).", "RPBE single point on a slab in our DFT code, with a search for lower electronic states (159 atoms): 1,191 s on 32 vCPUs (Intel Xeon).", "rev-vdW-DF2 force constants of an adsorbate by finite differences in our DFT code, 7 runs (159 atoms): 3,197 to 6,757 s each on 16 vCPUs (AMD EPYC, Intel Xeon)."]}